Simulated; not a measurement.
{"fragment": "cyclo[C(CH2CH3)(O)CHCCHCHCH]", "formula": "C8H9O", "face": "Ru(0001)", "about": "Part of a network of reactions for the thermal atomic layer deposition of Ru on itself. The slab was cut from the crystal at rev-vdW-DF2's lattice (a = 2.711, c = 4.276 Å), and is 6.4 Å thick, with its lowest 50% of atoms held. In rev-vdW-DF2's tests of this slab with Cl, CO and an adatom, a finer k-mesh than the energies' moved an energy of adsorption by up to 0.01 eV (0.5%), a wider cell (where the site was the same) by 0.01 eV (0.6%), and more held layers by 0.07 eV (3.3%), where the percentages are of those energies' mean size.", "method": "Plane-wave PAW DFT. rev-vdW-DF2 made the structures and vibrations, from starts that learned potentials proposed, and r²SCAN+rVV10, optB88-vdW and RPBE are single points on those structures. optB88-vdW is close kin to rev-vdW-DF2, so their agreement shows little, and RPBE has no dispersion, so it binds large fragments too weakly. A star marks what is adsorbed. Each fragment is alone in its cell on a clean face, where a film that grows is crowded and rough. Energies are electronic, with no zero-point energy unless they say so. The slab is Ru64, with its lowest 32 atoms held, in a cell of 1.02 nm² by 25 Å, with a dipole correction. Its k-mesh is 2×2 shifted for structures and 3×3 shifted for energies, which are extrapolated from a Gaussian smearing of 0.2 eV. Each energy had a search for lower electronic states. rev-vdW-DF2's also tested for a magnet, and the other methods have spin only where it found one. Free molecules and solids were relaxed in rev-vdW-DF2 too, in cells and meshes of their own, and each method has one cutoff for them and the slab. Atoms count as bonded within 1.22 times the sum of their covalent radii plus 0.1 Å, and hollows of different stacking aren't told apart. Wavenumbers are with the slab held still, so by the reduced mass the stretch of a bond to one of its atoms is too low, by up to about half where that atom is much the lighter.", "search": "The learned potential PET-MAD relaxed 112 starts, which were made by docking it at random sites. It then tried 96 changes to the lowest. Another learned potential relaxed 144 more starts. DFT relaxed 5 of the proposed structures.", "known_errors": ["Against 9 binding energies of H, O and small molecules on Ru, Rh and Ir, derived from measurements, the mean absolute error was 0.33 eV (29% of the mean size) in rev-vdW-DF2, 0.49 (43%) in r²SCAN+rVV10, 0.33 (29%) in optB88-vdW and 0.29 (25%) in RPBE. In rev-vdW-DF2, all of them were too strong. RPBE's error is mostly that of NH₃ and two alkanes, which it binds too weakly or not at all. In rev-vdW-DF2, 7 differences between them of over 0.2 eV (0.61 on average) were 25% off, and 100% had the right sign. So rev-vdW-DF2 missed our pass mark (0.2 eV and 25%, with differences under 50% off and 85% right in sign). Trends between faces are barely tested. No measured case had a halogen, a precursor or a large ligand, or was on Mo or a compound.", "A random 75 early fragments were searched again, about three times as hard and from another seed. In rev-vdW-DF2 that found a state over 0.1 eV lower (3% of a mean formation energy) in 6 of them, by at most 0.8 eV. The larger ones among them had had about 50 to 65 starts on PET-MAD, where later ones have 112."], "first_starts_that_became_something_else_on_PET-MAD": {"CH3CH2C(O)CHCCHCHCH*": 8, "[CH3][CH2][C]12[CH][C][CH][CH][CH]1[O]2*": 4, "cyclo[C(CH2CH3)(O)CCHCHCCH]* + H*": 1, "CH3CH2C(O)CHCHCHCCH*": 1, "others": 6}, "formation_energy_eV": {"reaction": "8 CH4(g) + H2O(g) → cyclo[C(CH2CH3)(O)CHCCHCHCH]* + 12.5 H2(g)", "rev-vdW-DF2": 6.55, "r²SCAN+rVV10": 7.36, "optB88-vdW": 6.62, "RPBE": 9.81, "range": "3.26 eV, 43% of their mean size (0.81 eV without RPBE)", "signs": "agree"}, "in_rev-vdW-DF2": {"bonded": "O to 1 Ru; C to 1 Ru (×3); C to 3 Ru", "bonds_to_the_slab_Å": {"O9–Ru(s)": [1.98], "C10–Ru(s)": [2.12], "C12–Ru(s)": [2.13, 2.28, 2.51], "C13–Ru(s)": [2.12], "C17–Ru(s)": [2.2]}, "own_bonds_Å": {"C1–C5": 1.53, "C5–C8": 1.54, "C8–O9": 1.43, "C8–C10": 1.55, "C10–C12": 1.45, "C12–C13": 1.47, "C13–C15": 1.44, "C8–C17": 1.53, "C15–C17": 1.43}, "bader_charge_e": -0.98, "bader_charges_e": {"C1": 0.03, "C5": 0.05, "C8": 0.51, "O9": -0.94, "C10": -0.16, "C12": -0.28, "C13": -0.13, "C15": -0.1, "C17": -0.12}, "work_function_eV": {"clean": 5.3, "with_it": 4.59}, "d_band_centre_of_the_bonded_atoms_when_clean_eV": -1.46, "largest_move_of_a_slab_atom_Å": 0.14, "wavenumbers_cm-1": "61 79 126 136 142 178 244 254 304 352 401 437 446 506 547 562 598 628 691 743 758 786 795 840 888 904 934 946 959 1022 1040 1085 1092 1148 1176 1239 1259 1285 1306 1322 1356 1370 1417 1447 1454 2924 2946 2956 2960 2992 3011 3015 3023 3054", "poses_and_their_eV_above_it_on_the_structures_mesh": [["O to 1 Ru; C to 1 Ru (×3); C to 3 Ru", 0.0], ["O to 2 Ru; C to 1 Ru (×4); C to 3 Ru", 0.0], ["O to 2 Ru; C to 1 Ru (×4); C to 3 Ru", 0.29]], "structure_Å": "C1 0.00 0.00 4.57; H2 0.05 0.17 5.66; H3 -0.05 0.98 4.08; H4 -0.94 -0.54 4.37; C5 1.23 -0.78 4.11; H6 2.15 -0.26 4.42; H7 1.25 -1.78 4.57; C8 1.32 -0.96 2.58; O9 1.32 0.35 2.00; C10 0.11 -1.74 2.01; H11 -0.86 -1.31 2.29; C12 0.17 -3.16 1.69; C13 1.39 -3.88 2.07; H14 1.32 -4.86 2.55; C15 2.61 -3.11 2.21; H16 3.52 -3.65 2.51; C17 2.62 -1.68 2.22; H18 3.50 -1.22 2.66; Ru(s) 1.70 0.58 0.07; Ru(s) 0.35 -1.73 -0.09; Ru(s) -0.99 -4.07 0.14; Ru(s) 1.75 -4.12 -0.01; Ru(s) 3.09 -1.76 0.07"}, "run_times": ["a search for a fragment's poses with the learned potential PET-MAD (82 atoms): 673 s on 16 vCPUs (AMD EPYC).", "relaxations with a learned potential, and not DFT (82 atoms): 21 s on one shared H100.", "rev-vdW-DF2 relaxation of a slab, 6 runs (64 to 82 atoms): 29 to 168 s each on 16 vCPUs (AMD EPYC).", "rev-vdW-DF2 single point on a slab, with a search for lower electronic states, 4 runs (64 to 82 atoms): 18 to 395 s each on 16 vCPUs (AMD EPYC).", "r²SCAN+rVV10 single point on a slab, with a search for lower electronic states, 2 runs (64 to 82 atoms): 115 to 210 s each on 16 vCPUs (AMD EPYC).", "optB88-vdW single point on a slab, with a search for lower electronic states, 2 runs (64 to 82 atoms): 35 to 75 s each on 16 vCPUs (AMD EPYC).", "RPBE single point on a slab, with a search for lower electronic states, 2 runs (64 to 82 atoms): 31 to 62 s each on 16 vCPUs (AMD EPYC).", "rev-vdW-DF2 force constants of an adsorbate by finite differences in the DFT code, 3 runs (82 atoms): 599 to 805 s each on 16 vCPUs (AMD EPYC)."]}